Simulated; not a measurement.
{"formula": "YZrZn3", "space_group": "Cmcm", "property": "plasma frequency and Fermi velocity", "method": {"name": "r²SCAN", "program": "The DFT code and BoltzTraP2 26.3.1", "known_error": "In our tests on 28 metals, its plasma frequencies missed the measured ones by 13% in the median and were mostly too high, most of all in the magnets Fe and FeSn, at 1.7 and 2.6 times the measured."}, "notes": ["BoltzTraP2 interpolated the bands from 527 irreducible k-points. The sums over the Fermi surface are at 300 K, without spin–orbit coupling. The plasma frequency is Drude's, unscreened. All electrons are taken to have one mean free path λ, which isn't calculated. Correlations that make electrons heavier are left out."], "values": {"plasma_frequency_eV": 3.66, "rms_fermi_velocity_1e5_m_per_s": 3.68, "resistivity_times_mean_free_path_1e-16_ohm_m2": 14.3, "lowest_plasma_frequency_eV": 2.14, "highest_plasma_frequency_eV": 4.86, "resistivity_times_mean_free_path_along_best_axis_1e-16_ohm_m2": 8.29, "resistivity_times_mean_free_path_along_worst_axis_1e-16_ohm_m2": 38.8}, "structure": {"cell": {"a": 3.461, "b": 26.13, "c": 4.296}, "sites": [["Y", "4c", 0, 0.0753, 0.25], ["Zr", "4c", 0, 0.7862, 0.25], ["Zn", "4c", 0, 0.3769, 0.25], ["Zn", "4c", 0, 0.476, 0.25], ["Zn", "4c", 0, 0.677, 0.25]], "relaxed_in": "r²SCAN", "starting_structure": "a calculated one from the Alexandria database"}, "ground_state": {"method": "r²SCAN", "program": "dft", "energy_above_hull_meV_per_atom": 49, "magnetic_order": "none"}, "notes_on_the_results": {"notes": ["The plasma frequency is 4.86 eV along a, 3.46 along c and 2.14 along b, with a root mean square of 3.66. On their own k-mesh, these sums have 0.74 states per eV and atom at the Fermi level.", "The resistivity times λ is 8.29 × 10⁻¹⁶ Ω m² along a, 15.7 along c and 38.8 along b, with a harmonic mean of 14.3."]}, "run_times": {"this_property": ["r²SCAN single point with band energies, 5 runs (10 atoms, 405 k-points): from 9 s (bands at 96 k-points) to 20 s (bands at 527 k-points) on 16 vCPUs (AMD EPYC), summing to 74 s.", "BoltzTraP2, band interpolation and Boltzmann transport, 3 runs (10 atoms): from 4 s (9 bands, 96 irreducible k-points) to 5 s (10 bands, 527 irreducible k-points) on 4 vCPUs (AMD EPYC), summing to 14 s.", "Together these used 21 vCPU-minutes."]}}